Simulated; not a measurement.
{"formula": "KNaNdTaO5", "space_group": "P4/nmm", "property": "point defect", "of": {"defect": "O vacancy", "site": ["O", "8j", 0.0201, 0.0201, 0.6726]}, "method": {"name": "r²SCAN supercell at one k-point, searched from several starting structures in PBEsol, corrected for its size, and set against HSE06's band edges", "program": "VASP 6.6.1, with our DFT code for the band edges and the permittivity, and pydefect 0.10.1 for the correction", "known_error": "Seven anion vacancies' levels were 0.6 eV from measured ones on average; formation energies were 0.5 eV off for Schottky and Frenkel pairs, nearly all in halides, and a like calculation of neutral oxygen vacancies was 0.8 eV off."}, "notes": ["The remaining notes are on the crystal's structure and ground state.", "Nd is calculated as trivalent, with its 4f electrons held in the core, so their moment and levels are left out. Its PAW file is pslibrary's, regenerated with an added f projector that was set by agreement with VASP.", "The gap in r²SCAN is usually too narrow, but the 4f levels that are left out, above all Pr's and Tb's, can really lie inside a wide gap, and make the real one narrower still.", "The ground state's values with spin–orbit coupling are our DFT code's without it, plus the changes that VASP finds in r²SCAN, since our DFT code can't add it with our PAW files that hold 4f electrons in the core."], "caution": "Some of these results are doubtful; see the notes after them.", "values": {"host_band_gap_eV": 4.97, "stable_charges": [2, 1, 0], "further_charges_may_be_stable": true, "transition_levels": [{"charges": "+2/+1", "above_valence_band_eV": 3.62, "below_conduction_band_eV": 1.35}, {"charges": "+1/0", "above_valence_band_eV": 3.79, "below_conduction_band_eV": 1.18}], "formation_energy_with_fermi_level_at_valence_band_top_eV": {"+2": -6.17, "+1": -2.56, "0": 1.24}, "formation_energy_with_fermi_level_in_mid_gap_eV": -1.2, "growth_for_these_energies": {"favours_the_defect": "most", "chemical_potentials_from_elements_at_0_K_eV": {"O": -5.05}, "in_equilibrium_with": ["elemental K", "elemental Ta", "solid KNa₂ from the Materials Project", "solid Nd₂O₃ from the Materials Project"]}, "opposite_growth": {"chemical_potentials_from_elements_at_0_K_eV": {"O": -1.1}, "in_equilibrium_with": ["O₂ gas at 1000 K and 1 bar"], "adds_to_formation_energy_eV": 3.95}, "unpaired_electrons": {"+2": 0, "+1": 1, "0": 0}, "capture_of_a_carrier": {"charge_before": 1, "captures": "hole", "zero_phonon_line_eV": 3.62, "relaxation_energy_eV": 1.83, "mean_phonon_energy_meV": 42, "huang_rhys_factor": 43.2, "classical_barrier_to_nonradiative_capture_eV": 0.44, "emission_peak_if_radiative_eV": 1.79, "emission_width_at_300_K_eV": 0.8}}, "structure": {"origin_choice": 2, "cell": {"a": 5.742, "c": 8.246}, "sites": [["K", "2a", 0.75, 0.25, 0], ["Na", "2c", 0.25, 0.25, 0.2409], ["Nd", "2b", 0.75, 0.25, 0.5], ["Ta", "2c", 0.25, 0.25, 0.7431], ["O", "2c", 0.25, 0.25, 0.9664], ["O", "8j", 0.0201, 0.0201, 0.6726]], "relaxed_in": "r²SCAN", "starting_structure": "a calculated one from the Materials Project"}, "ground_state": {"method": "r²SCAN", "program": "our DFT code", "energy_above_hull_meV_per_atom": 0, "magnetic_order_without_4f_moments": "none"}, "notes_on_the_results": {"notes": ["Charges from +2 to 0 were calculated, in a supercell of 72 atoms whose images lie 11.5 Å apart. There, at one mean-value k-point, away from Γ, VASP relaxed eight defect structures with PBEsol, and then, with r²SCAN, the best at each charge that the defect held. A relaxation stops, often at its first step in the second functional, once it is predicted to gain under 4 meV more in the first or 8 meV in the second, and that gain is counted. One that runs out of steps may have up to 50 meV left. The size correction (after Kumagai and Oba) uses a static permittivity of 11.9 to 12.9 by axis. Of two sites it is on the one that is lowest at a charge of +2, by 4.62 eV in PBEsol. Its other charges were started only there, and on another site its levels may differ.", "Aligned by the mean electrostatic potential, HSE06's valence-band top lies 0.72 eV below r²SCAN's, and its conduction-band bottom 0.30 eV above r²SCAN's, whose gap is 3.95 eV with the supercell's settings. These values leave out spin–orbit coupling, which hardly changes the ground state's gap. The 4f electrons of Nd are held in the core, so any band edge, level or trapping that they would bring is left out. Unless it is said below, a deep level stays put while those edges move, so its depth changes by that edge's shift.", "At a charge of +2, its nearest Ta (at first 1.96 Å away) moves about 0.2 Å outwards, and its nearest Na (at first 2.31 Å away) moves about 0.1 Å outwards. At a charge of +1, with one unpaired electron and 46% of the atoms' spin on one Ta, its nearest Ta (at first 1.96 Å away) moves about 0.1 Å outwards, and its nearest Na (at first 2.31 Å away) moves about 0.05 Å outwards. At a charge of 0, its nearest Ta (at first 1.96 Å away) moves about 0.05 Å outwards, and its nearest Na (at first 2.31 Å away) moves by under 0.05 Å on average.", "At a charge of +1 the defect can capture a hole from the valence-band top, which frees 3.62 eV. The atoms then move, by 7.6 amu^½ Å in mass-weighted distance, and give 1.83 eV to phonons, so the emission peaks at 1.79 eV. Of that relaxation, 0.53 eV is the correction for the cell's size, mostly for the ions' polarisation beyond it. The motion and its forces are only those within the cell. By the forces that set off that motion, the phonons' mean energy is 42 meV, and so the Huang–Rhys factor is 43. That makes the band 0.66 eV wide at half its height in the cold, and 0.80 eV at 300 K. The two states' parabolas cross 0.44 eV up, which is the classical barrier to capture without light. Any error in HSE06's gap passes into these energies. Stiff modes rule the phonons' mean energy, so the Huang–Rhys factor is a lower bound. The hole is taken from its band's edge, though by this method it first traps itself in this crystal, by 0.81 eV, which would lower the zero-phonon line by as much. In our tests in GaN, this method's emission peaks were 0.15 to 0.9 eV too low.", "No run was made at a negative charge, since the search stops where PBEsol shows no level of the defect's own for more electrons, so such a state isn't ruled out.", "O₂ is taken as no richer than at 1000 K and 1 bar, and all else is at 0 K. With the Fermi level less than 3.09 eV above the valence-band top its energy is below zero, so it would form until it had pushed the Fermi level back.", "The charge +1 is stable by only 0.09 eV, which is within this method's error, so it may not be stable at all. In such a compound of Ta, HSE06's gap may be too wide as well as too narrow, and the levels' depths err with it. The edges' error also passes into the formation energies of charged states, and of those with a shallow or localised carrier."]}, "run_times": {"this_property": ["Our DFT code, r²SCAN single point (18 atoms, 36 k-points): 5 s on 4 vCPUs (AMD EPYC).", "Our DFT code, HSE06 single point (18 atoms, 32 k-points): 19 s on 16 vCPUs (AMD EPYC).", "Our DFT code, r²SCAN single point with band energies (18 atoms, 64 k-points, bands at 4 k-points): 15 s on 4 vCPUs (Intel Xeon).", "Our DFT code, r²SCAN DFPT Γ-point phonons, permittivity and Born charges with their ground state (18 atoms, 36 k-points): 2.6 min on 16 vCPUs (AMD EPYC).", "pydefect, finite-size charge corrections, 9 runs: 2 to 3 s each on 4 vCPUs, summing to 20 s.", "Its runs, timed or not, include those on the perfect crystal, and any on an element, but not those behind its hull of competing phases."]}}